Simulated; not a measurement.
{"formula": "MgMnGaO4", "space_group": "P4_122", "property": "magnetic ground state among collinear orders", "method": {"name": "r²SCAN+U (U = 1.7 eV on Mn)", "program": "dft", "known_error": "On oxides and halides with a U in our tests, it told rightly whether a magnet has a net moment or is an antiferromagnet in 158 of 184, missed measured ordered moments by 0.3 μB on average, and gave an order to 10 of 11 that really have none. Its competing phases and elements may have used one too. Put on one zero, their energies agreed within 0.13 meV per atom in nine of ten, but about one magnetic run in fifty ended in another state."}, "notes": ["The moments are spins alone, and a site's is that within a sphere whose radius is about 0.4 of its atom's shortest bond.", "A label such as O2 counts that element's sites, in the structure's order.", "In our tests on oxides, the gap in r²SCAN with a U missed measured ones by 0.5 eV on average, and was about as often too wide as too narrow."], "caution": "Some of these results are doubtful; see the notes after them.", "structure": {"cell": {"a": 5.77, "c": 8.703}, "sites": [["Mg", "4a", 0, 0.2451, 0], ["Mn", "4b", 0.5, 0.2436, 0], ["Ga", "4c", 0.2568, 0.2568, 0.375], ["O", "8d", 0.0077, 0.2583, 0.752], ["O", "8d", 0.2587, 0.4802, 0.0008]], "relaxed_in": "r²SCAN+U (U = 1.7 eV on Mn)", "starting_structure": "a calculated one from the Open Quantum Materials Database"}, "values": {"magnetic_order": "antiferromagnetic", "kind_of_order_is_decided_in_this_method": true, "net_moment_μB_per_formula_unit": 0.0, "site_moments_μB": {"Mn": [3.37, -3.37], "O2": [0.05, -0.05]}, "list_of_orders": [{"order": "spins opposed in none of the Mn–Mn pairs at 3.02 Å, all at 5.03 Å and all at 5.18 Å", "energy_meV_per_magnetic_atom": -4.4}, {"order": "the ground state's order (spins opposed in half of the Mn–Mn pairs at 3.02 Å, half at 5.03 Å and none at 5.18 Å)", "energy_meV_per_magnetic_atom": -4.1}, {"order": "spins opposed in all of the Mn–Mn pairs at 3.02 Å, none at 5.03 Å and all at 5.18 Å", "energy_meV_per_magnetic_atom": -3.6}, {"order": "spins opposed in half of the Mn–Mn pairs at 3.02 Å, half at 5.03 Å and all at 5.18 Å", "energy_meV_per_magnetic_atom": -2.1}, {"order": "parallel spins", "energy_meV_per_magnetic_atom": 0}]}, "ground_state": {"method": "r²SCAN+U", "program": "dft", "energy_above_hull_meV_per_atom": 10}, "notes_on_the_results": {"notes": ["By their coarse meshes of k-points, the list's energies can be several meV off.", "Spins are opposed in half of the Mn–Mn pairs at 3.02 Å. The spins form (110) layers 2.1 Å apart, two up and two down.", "This is the lowest state found from eight collinear starts. The list's distances and energies, per Mn, are from rougher runs with fewer k-points, on the structure relaxed from parallel spins. With the two compared states relaxed and with the full k-points, this state lies 4.6 meV per Mn below parallel spins. The order that is lowest in the list has no final run to set against this one, so the pattern of the opposed spins is in doubt. In rougher runs, whose k-points may differ, another magnetic order has nearly the lowest one's energy, and a gap in r²SCAN+U that is about 0.5 eV narrower. The list leaves out further states, from −1.8 up.", "The electrons with a U may settle in several states, and this is the lowest that a search found in this cell."]}}